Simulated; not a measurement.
{"reaction": "AlMe2(vinyl) → AlHMe2 + C2H2", "what": "β-Hydride elimination from vinyl in dimethyl(vinyl)aluminium, in the gas", "ligands": {"Me": "methyl", "vinyl": "vinyl"}, "about": "Each species is calculated as one uncharged molecule in vacuum, in its lowest form found, whatever its form in a real solid, liquid or vapour. Molecules are chosen to fill series, and some have never been made.", "series": ["β-Hydride elimination from vinyl in MMe2(vinyl), in the gas", "β-Hydride elimination from X in AlMe2X, in the gas", "β-Hydride elimination from vinyl in Al(vinyl)Z2, in the gas"], "method": {"program": "Our DFT code, in Gaussian basis sets, with all electrons and scalar relativity (X2C).", "structures": "Shapes, conformers and spins were searched with the learned potential OrbMol-v2. The lowest few of each spin were then relaxed in PBE0-D3(BJ), which also gave the harmonic vibrations. That used x2c-TZVPPall on C and H, and the energies' basis on other atoms.", "energies": "Single points on those structures, each with a search for lower electronic states, in x2c-TZVPPall (quadruple zeta from K on) with added diffuse functions, and with no counterpoise correction. Open shells are unrestricted, and so is a singlet where that lowers it. Each species has the spin that is lowest in ωB97M-V, which is the main method. ωB97M(2) is a double hybrid.", "CCSD(T)": "On restricted Hartree–Fock orbitals, in x2c-TZVPPall, plus MP2's change on going to x2c-QZVPPall with added diffuse functions. Hf to Hg instead have cc-pwCVTZ-PP and cc-pwCVQZ-PP, with core potentials. The valence is correlated, with any shells just under it, and the rest is frozen. It isn't extrapolated to a complete basis.", "ωB97M-V in PySCF": "A repeat in a second code, PySCF, on the same structures, in def2-TZVPPD, which has core potentials beyond Kr and otherwise no relativity.", "thermal_terms": "An ideal gas at 1 bar, of rigid rotors with PBE0-D3(BJ)'s unscaled harmonic vibrations. The entropy of modes under about 100 cm⁻¹ is damped by Grimme's formula. Only one conformer counts, so entropies and free energies of floppy molecules are rough. All the methods share these terms, and the spin–orbit shift.", "charges_and_bond_orders": "Intrinsic charges and spin populations come from our DFT code's own form of intrinsic atomic orbitals, and bond orders are Wiberg–Mayer indices in similar orbitals.", "spin_orbit_coupling": "Only degenerate radicals' first-order lowering is counted, from their PBE0 orbitals, or for a free atom from our DFT code's built-in PBE atom."}, "check_against_measurements": "This kind of step is unchecked, as the check had no such case. On 16 measured enthalpies of reductive elimination (of H2, CH4, SiH4 or a halogen, mostly from groups 13 and 14), ωB97M-V is off by a mean of 11 kJ/mol (3.7%), and passes the marks that were set beforehand.", "check_of_the_search": "Of 139 random reactions that were searched again, with 2.5 times the effort and other random starts, 0 of 263 species and 2 of 32 saddles came out over 4 kJ/mol lower. The largest fall in a barrier was 41 kJ/mol (13%). The reaction enthalpies moved by a mean of 0.1 kJ/mol (0.04%). That leaves out 1 whose repeat hadn't ended.", "products_less_reactants": {"enthalpy_at_298_K_kJ_per_mol": {"ωB97M-V": 184.5, "PBE0-D3(BJ)": 203.5, "r²SCAN-D4": 196.0, "ωB97M(2)": 179.5, "CCSD(T)": 178.2, "ωB97M-V in PySCF": 184.8}, "agreement": "The 6 values agree on its sign. They span 25 kJ/mol, or 14% of ωB97M-V's.", "its_parts_kJ_per_mol": {"ωB97M-V electronic energy": 203.7, "spin–orbit shift": 0.0, "PBE0-D3(BJ) zero-point energy": -22.2, "heating to 298 K": 3.0}, "PBE0-D3(BJ)_entropy_at_298_K_J_per_mol_K": 134, "ωB97M-V_Gibbs_energy_at_1_bar_kJ_per_mol": {"298 K": 145, "500 K": 116, "700 K": 87}, "D3(BJ)_dispersion's_part_of_PBE0's_value_kJ_per_mol": 7.6}, "barrier": {"path": "One step, in the reactant's spin, in which a hydrogen moves from the ligand's β carbon to the centre, through a four-membered ring. No other mechanism was searched, and one may be faster.", "search": "It's the lowest found in 16 tries with the learned potential OrbMol-v2, refined in PBE0-D3(BJ). Only the potential's own saddle, which lies close by, was followed downhill to both sides.", "check_against_measurements": "This reaction counts as unchecked, as the check had too few cases like it. A check on 9 measured activation energies (of β-hydride elimination from alkyls of B, Al and Ga, and of the decay of SiH4, Si2H6 and GeH4) missed its marks, as only 5 gave a saddle in PBE0. With ωB97M-V added for such saddles, 9 of the same cases give one, and ωB97M-V is off by a mean of 10 kJ/mol (6.3%), and most on Si2H6, whose saddle lies under its products. Its changes between like molecules are 83% off, and too few are clear for a verdict.", "from_the_separate_reactants_to_the_saddle_without_tunnelling": {"enthalpy_at_298_K_kJ_per_mol": {"ωB97M-V": 191.9, "PBE0-D3(BJ)": 191.9, "r²SCAN-D4": 179.9, "ωB97M(2)": 195.0, "CCSD(T)": 194.5, "ωB97M-V in PySCF": 191.5}, "agreement": "The 6 values agree on its sign. They span 15 kJ/mol, or 8% of ωB97M-V's.", "its_parts_kJ_per_mol": {"ωB97M-V electronic energy": 209.3, "spin–orbit shift": 0.0, "PBE0-D3(BJ) zero-point energy": -16.1, "heating to 298 K": -1.4}, "PBE0-D3(BJ)_entropy_at_298_K_J_per_mol_K": -16, "ωB97M-V_Gibbs_energy_at_1_bar_kJ_per_mol": {"298 K": 197, "500 K": 198, "700 K": 198}, "D3(BJ)_dispersion's_part_of_PBE0's_value_kJ_per_mol": -1.4}, "saddle_in_PBE0-D3(BJ)": {"imaginary_wavenumber_cm⁻¹": 619, "breaking": [{"bond": "C–H", "length_Å": 1.892, "order": 0.19}, {"bond": "Al–C", "length_Å": 2.152, "order": 0.37}], "forming": [{"bond": "Al–H", "length_Å": 1.648, "order": 0.62}], "moving_hydrogen's_intrinsic_charge_e": -0.19, "centre's_intrinsic_charge_e": 0.97, "atoms_Å": "Al 0.000 0.000 0.000; C 1.253 0.131 -1.506; H 1.664 1.138 -1.607; H 0.755 -0.117 -2.448; H 2.092 -0.562 -1.394; C -0.835 -1.667 0.618; H -1.420 -1.515 1.528; H -1.510 -2.068 -0.143; H -0.088 -2.438 0.825; C 0.152 1.668 1.561; C 1.031 0.815 1.704; H -1.006 1.300 0.112; H -0.459 2.533 1.692; H 1.887 0.395 2.190"}}, "rates": {"method": "Transition-state theory for this one path, with no tunnelling or recrossing. It's capped where the step or its reverse would outrun the collisions of hard spheres 5 Å across. It's the forward rate alone, in the high-pressure limit, so a small molecule at a reactor's pressure can be far slower, and a surface far faster. The rates aren't checked against measurements, and an error of 10 kJ/mol changes one 8-fold at 300 °C. The methods share their entropies, whose error can be tenfold too, and isn't in the spread.", "200 °C": {"log10_of_the_rate_per_s": {"ωB97M-V": -8.8, "PBE0-D3(BJ)": -8.8, "r²SCAN-D4": -7.5, "ωB97M(2)": -9.2, "CCSD(T)": -9.1}, "spread_across_methods_in_powers_of_ten": 1.7, "in_ωB97M-V": {"set_by": "the saddle", "ΔH_kJ_per_mol": 193, "log10_of_the_prefactor_of_exp(−ΔH/RT)_per_s": 12.4}}, "300 °C": {"log10_of_the_rate_per_s": {"ωB97M-V": -4.9, "PBE0-D3(BJ)": -4.9, "r²SCAN-D4": -3.8, "ωB97M(2)": -5.2, "CCSD(T)": -5.2}, "spread_across_methods_in_powers_of_ten": 1.4, "in_ωB97M-V": {"set_by": "the saddle", "ΔH_kJ_per_mol": 193, "log10_of_the_prefactor_of_exp(−ΔH/RT)_per_s": 12.6}}, "400 °C": {"log10_of_the_rate_per_s": {"ωB97M-V": -2.2, "PBE0-D3(BJ)": -2.2, "r²SCAN-D4": -1.3, "ωB97M(2)": -2.4, "CCSD(T)": -2.4}, "spread_across_methods_in_powers_of_ten": 1.2, "in_ωB97M-V": {"set_by": "the saddle", "ΔH_kJ_per_mol": 193, "log10_of_the_prefactor_of_exp(−ΔH/RT)_per_s": 12.8}}}, "species": [{"species": "AlMe2(vinyl)", "name": "dimethyl(vinyl)aluminium", "formula": "C4H9Al", "spin": "singlet", "starts_relaxed": {"by the learned potential": 32, "by DFT, until clearly higher": 1}, "in_PBE0-D3(BJ)": {"bonds_to_the_centre": [{"ligand": "Me", "count": 2, "distances_Å": {"Al–C": 1.954}, "bond_order": 0.83, "relaxed_force_constant_N_per_m": 229, "ligand's_intrinsic_charge_e": -0.39}, {"ligand": "vinyl", "count": 1, "distances_Å": {"Al–C": 1.949}, "bond_order": 0.82, "relaxed_force_constant_N_per_m": 239, "ligand's_intrinsic_charge_e": -0.36}], "angles_degrees": {"C–Al–C": [117, 121]}, "centre's_charge_e": {"intrinsic": 1.14, "Bader": 2.3}, "dipole_moment_D": 0.04, "highest_filled_level_eV": -7.61, "orbital_gap_eV": 6.54, "zero_point_energy_kJ_per_mol": 295.3, "entropy_at_298_K_J_per_mol_K": 382, "strongest_harmonic_infrared_bands_[cm⁻¹,km/mol]": [[677, 78], [707, 119], [751, 178], [1217, 62], [3100, 50]], "atoms_Å": "Al 0.000 0.000 0.000; C 1.423 -0.357 -1.291; H 2.127 0.471 -1.394; H 1.013 -0.571 -2.284; H 1.996 -1.244 -1.002; C -1.439 -1.289 0.312; H -1.343 -1.749 1.301; H -2.423 -0.813 0.287; H -1.442 -2.098 -0.422; C -0.990 1.872 1.945; C -0.027 1.644 1.047; H -1.791 1.157 2.118; H -1.036 2.773 2.552; H 0.730 2.422 0.948"}}, {"species": "AlHMe2", "name": "hydridodimethylaluminium (DMAH)", "formula": "C2H7Al", "spin": "singlet", "starts_relaxed": {"by the learned potential": 16, "by DFT, until clearly higher": 1}, "in_PBE0-D3(BJ)": {"bonds_to_the_centre": [{"ligand": "H", "count": 1, "distances_Å": {"Al–H": 1.593}, "bond_order": 0.9, "relaxed_force_constant_N_per_m": 203, "ligand's_intrinsic_charge_e": -0.25}, {"ligand": "Me", "count": 2, "distances_Å": {"Al–C": 1.953}, "bond_order": 0.84, "relaxed_force_constant_N_per_m": 229, "ligand's_intrinsic_charge_e": -0.39}], "angles_degrees": {"C–Al–C": [121], "C–Al–H": [119, 120]}, "centre's_charge_e": {"intrinsic": 1.03, "Bader": 2.27}, "dipole_moment_D": 0.67, "highest_filled_level_eV": -7.76, "orbital_gap_eV": 6.87, "zero_point_energy_kJ_per_mol": 201.6, "entropy_at_298_K_J_per_mol_K": 316, "strongest_harmonic_infrared_bands_[cm⁻¹,km/mol]": [[710, 130], [740, 80], [776, 264], [1216, 54], [1884, 245]], "atoms_Å": "Al 0.000 0.000 0.000; H -1.112 -0.915 -0.681; C -0.494 1.126 1.518; H -1.527 1.475 1.458; H 0.158 1.996 1.629; H -0.413 0.551 2.447; C 1.837 -0.031 -0.665; H 2.546 -0.225 0.146; H 2.001 -0.779 -1.443; H 2.112 0.944 -1.080"}}, {"species": "C2H2", "name": "acetylene", "formula": "C2H2", "smiles": "C#C", "spin": "singlet"}], "run_times": ["search over shapes, conformers and spins, with the learned potential OrbMol-v2, 3 runs (4 to 14 atoms): 14 to 111 s each on 4 vCPUs (AMD EPYC).", "PBE0-D3(BJ) relaxations and vibrations, in our DFT code, 3 runs (4 to 14 atoms): 8 to 112 s each on 4 vCPUs (AMD EPYC).", "single points in four functionals, with PBE0's charges and bond orders, in our DFT code, 4 runs (4 to 14 atoms): 18 to 97 s each on 4 vCPUs (AMD EPYC).", "CCSD(T) in a triple-zeta basis, and MP2 in a quadruple-zeta one, in our DFT code, 2 runs (14 atoms): 36 to 37 s each on 16 vCPUs (AMD EPYC).", "CCSD(T) in a triple-zeta basis, and MP2 in a quadruple-zeta one, in our DFT code (10 atoms): 8 s on 8 vCPUs (AMD EPYC).", "CCSD(T) in a triple-zeta basis, and MP2 in a quadruple-zeta one, in our DFT code (4 atoms): 8 s on 4 vCPUs (AMD EPYC).", "search for the saddle point, with the learned potential OrbMol-v2 (14 atoms): 147 s on 4 vCPUs (AMD EPYC).", "PBE0-D3(BJ) saddle search and vibrations, in our DFT code (14 atoms): 91 s on 4 vCPUs (AMD EPYC)."]}